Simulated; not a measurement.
{"formula": "AgCuScCl6", "space_group": "C2/c", "property": "Bader charges", "method": {"name": "r²SCAN+U (U = 3 eV on Cu), with Bader's analysis of the density", "program": "our DFT code", "known_error": "In our tests on over 100 crystals, our DFT code's and VASP's mean charges of an element differed by 0.01 e in the median, and by about 0.3 e at most, in perchlorates, where our DFT code's match a calculation with all the electrons."}, "notes": ["A Bader charge is not an oxidation state: in a salt it's usually smaller, and in an alloy it also counts how the atoms share the space.", "Our own script averages the atoms' charges, and gives any maximum of the density on a bond between two like atoms of a non-metal or metalloid to those atoms.", "The remaining notes are on the crystal's structure and ground state.", "In our tests on five chlorides and bromides, the gap in r²SCAN with a U was up to 1.5 eV too narrow.", "r²SCAN+U can choose the wrong magnetic order, or give one to a crystal that really has none.", "Where Cu is beyond divalent, the gap and the moments can be false: r²SCAN with a U gave both to LaCuO₃, whose films are paramagnetic metals (Wang et al., arXiv:2504.07369, 2025).", "With a U, an order of the d orbitals can distort a crystal far more than it really does."], "structure": {"cell": {"a": 6.551, "b": 10.603, "c": 12.051, "beta": 92.36}, "sites": [["Ag", "4a", 0, 0, 0], ["Cu", "4e", 0, 0.341, 0.25], ["Sc", "4e", 0, 0.6816, 0.25], ["Cl", "8f", 0.1331, 0.4983, 0.3659], ["Cl", "8f", 0.1633, 0.1688, 0.8782], ["Cl", "8f", 0.1735, 0.1874, 0.3556]], "relaxed_in": "r²SCAN+U (U = 3 eV on Cu)", "starting_structure": "a calculated one from the Alexandria database"}, "values": {"mean_charges_e": {"Ag": 0.69, "Cu": 1.02, "Sc": 2.01, "Cl": -0.62}, "mean_basin_volumes_Å3": {"Ag": 20.1, "Cu": 10.8, "Sc": 9.7, "Cl": 28.0}}, "ground_state": {"method": "r²SCAN+U", "program": "our DFT code", "energy_above_hull_meV_per_atom": 24, "magnetic_order": "antiferromagnetic"}, "notes_on_the_results": {"notes": ["The remaining notes are on the crystal's structure and ground state.", "The crystal's relaxation began in space group P-31c with 18 atoms in the primitive cell, and didn't keep that symmetry."]}, "run_times": {"this_property": ["Our DFT code, r²SCAN+U single point with Bader charges (18 atoms, 108 k-points, spin-polarised): 79 s on 16 vCPUs (AMD EPYC)."]}}